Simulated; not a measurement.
{"what": "Modifying a surface, as before an etch: added Cl, on Mo(110), with half a layer of O in threefold hollows (2×1)", "coverage": "4 Cl atoms in the cell, which is 3.6 per nm², or 1/4 for each (1×1) cell of the unreconstructed face", "series": "The coverage changes, through 4, 8, 12 and 16 in the cell.", "method": "Plane-wave PAW DFT in our DFT code, with a smooth cutoff centred on 570 eV, a Γ-centred 3×3 mesh, a dipole correction, and Gaussian smearing of 0.2 eV, extrapolated to zero. Slabs and gases were relaxed in r²SCAN+rVV10. RPBE and rev-vdW-DF2 are single points on the r²SCAN+rVV10 structures and lattice, and of those only rev-vdW-DF2 has dispersion. The cell keeps the untreated lattice, so a modified layer can be strained. Energies have no zero-point, thermal or spin–orbit terms, and none is a barrier. Each slab's energy had a search for lower electronic states, spin-polarised ones included. Each gas is the lowest of a few shapes, in each functional's own lowest spin, which needn't be the measured ground state.", "starting_surface": "Mo₆₄O₈, over 111.8 Å². The slab was cut from the bulk crystal, with 4 atomic layers. The lowest 2 are held at the bulk's places. The pattern of O is borrowed from W(110).", "search": "Basin hopping with short anneals, on the learned potentials PET-MAD-XS and PET-MAD-S (1.6), which have no spin, tried 7,759 structures, with the added atoms on the surface, in its bonds and beneath it. From the lowest, 200 more were tried on another learned potential. The lowest structures on like materials and with other added elements were also tried here, first on a learned potential. The surface's own atoms could move, but none was added or lost. A structure didn't count if a molecule had come off, if two like added atoms had bonded, if one lay among the held atoms, or if it stood over 6 Å above the starting top. DFT calculated 19 of them and relaxed 7, with PET-MAD-S choosing the optimiser's steps. DFT ranked them without spin, apart from the few that had a search for lower states, and then tried 3 of the others again with spin. The lowest in this cell needn't be the real surface's form, nor one that it can reach.", "known_errors": "This kind's check against measurements passed for structures, and missed for energies and levels. In r²SCAN+rVV10, 25 bond lengths of adatoms on metals, Si and Ge were off by a mean 1.3% (0.03 Å), and the commonest site was right in all 30 layers, though for I on Ni(100) the lowest structure was a rebuilt one, and not the measured overlayer. It overbound H, O, Cl and I on metals by a mean 12% of the bond to the free atom (0.41 eV in 14 cases, against a mark of 8%), and by 28% in the four with a halogen. On those 14, rev-vdW-DF2 erred by 12% and RPBE by 5%. They take the lowest calculated coverage, which can be below the measured one. In r²SCAN+rVV10, eight changes of a work function, ionisation energy or electron affinity were off by a mean 38% (0.51 eV, against a mark of 25%), and 11 of 12 measured signs were right. The largest error was 87% (2.6 eV), for O on diamond, where the search found a rebuilt layer that the real surface needn't have. Against nine measured enthalpies of reactions among main-group gases, the bare electronic energies were off by a mean 2% (0.16 eV) in r²SCAN+rVV10, 8% in RPBE, 5% in rev-vdW-DF2 and 2% in HSE06. Against four of tungsten's fluorides, which also lack spin–orbit coupling, r²SCAN+rVV10 overbound by a mean 7% (0.9 eV). Removal energies haven't been checked against measurements, and aren't etch rates. They can jump by several eV between coverages, with how well the hole heals. Of about 1,600 whose remaining atoms another calculation also reached, a fifth were over 10% lower with the rest in its lowest known form. RPBE's removal energies can be far below the others'. In one test each on Si, TiN and HfO₂, relaxing the slabs in RPBE at its own volume raised them by 1, 5 and 19% (up to 0.65 eV), which closed under a fifth of that difference. A second search, twice as hard and from another seed, ended over 0.05 eV a cell above or below the first in 3 of 78 plain overlayers, and in 33 of 76 rebuilt layers. Those 33 differed by a median 3% of the mean reaction energy (0.04 eV), and four by over 10%. On the same structures and one k-point, VASP differed from our DFT code by a mean 0.7% in both 173 reaction energies (0.01 eV) and 100 removal energies (0.03 eV). Lower structures can still have been missed. A rebuilt layer's shift of levels depends on the structure that its search ended in, which all the methods share. In 76 such layers a second search moved it by a mean 22% (0.24 eV) in r²SCAN+rVV10, and by up to 2 eV, with a change of sign. It moved 78 plain overlayers' shifts by a mean 4%, and seven of those by 0.05 to 0.5 eV.", "lowest_structure_in_r²SCAN+rVV10": "Back bonds broken in the cell: 4. Added atoms that lie beneath a neighbour: 0. The starting surface's adsorbed O counts among its own atoms, so an O's hop to another site also breaks back bonds. New bonds among the surface's own atoms: 5 Mo–O.", "reaction_energies_eV (negative is downhill)": [{"reaction": "1/2 Cl₂(g) → Cl(surface)", "mean_from_the_starting_surface": {"r²SCAN+rVV10": -2.68, "RPBE": -1.9, "rev-vdW-DF2": -2.43}, "methods_on_its_sign": "they agree"}, {"reaction": "Cl(g) → Cl(surface)", "mean_from_the_starting_surface": {"r²SCAN+rVV10": -3.99, "RPBE": -3.19, "rev-vdW-DF2": -3.84}, "methods_on_its_sign": "they agree"}, {"reaction": "HCl(g) → Cl(surface) + 1/2 H₂(g)", "mean_from_the_starting_surface": {"r²SCAN+rVV10": -1.72, "RPBE": -0.99, "rev-vdW-DF2": -1.57}, "methods_on_its_sign": "they agree"}], "taking_off_an_atom": {"about": "The energy to take one atom of the surface into the gas, alone or with ligands from within 5 Å. PET-MAD-S ranked up to 12 unlike atoms that have enough within that reach, mostly with only their own and the nearest others, and DFT relaxed what the easiest of those left behind. That had no further search, so each value is an upper bound on its reaction's energy in this cell. A lone atom was taken from a modified site. Bonds and moves are net changes, since a like atom can drop into the hole. Only these products were tried.", "from_this_surface": [{"leaves_as": "Mo(g)", "its_unpaired_electrons_in_r²SCAN+rVV10": 6, "energy_eV": {"r²SCAN+rVV10": 6.75, "RPBE": 6.14, "rev-vdW-DF2": 7.41}, "methods_on_the_sign": "they agree", "bonds_cut": {"Mo–Mo": 6, "Mo–O": 2, "Mo–Cl": 1}, "net_bonds_gained_by_the_rest": {"Mo–Cl": 1, "Mo–O": 1}, "atoms_tried": 10, "largest_move_of_the_rest_Å": 0.85}, {"leaves_as": "MoO₂Cl₂(g)", "its_unpaired_electrons_in_r²SCAN+rVV10": 0, "energy_eV": {"r²SCAN+rVV10": 7.88, "RPBE": 4.51, "rev-vdW-DF2": 7.05}, "methods_on_the_sign": "they agree", "bonds_cut": {"Mo–O": 4, "Mo–Cl": 6, "Mo–Mo": 6}, "net_bonds_gained_by_the_rest": {"Mo–O": -1}, "its_ligands": "It had 2 of its 4 ligands, and took 2 from other atoms.", "atoms_tried": 12, "largest_move_of_the_rest_Å": 0.54}], "from_the_starting_surface": [{"leaves_as": "Mo(g)", "its_unpaired_electrons_in_r²SCAN+rVV10": 6, "energy_eV": {"r²SCAN+rVV10": 7.58, "RPBE": 6.87, "rev-vdW-DF2": 8.26}, "methods_on_the_sign": "they agree", "bonds_cut": {"Mo–Mo": 6, "Mo–O": 1}, "atoms_tried": 2, "largest_move_of_the_rest_Å": 0.36}]}, "the_modified_layer": {"about": "All in r²SCAN+rVV10, as means over each group. For the surface's own atoms, two numbers are the values before and after the modification. Bonds are judged by distance. A back bond joins two of the starting surface's atoms, other than H and terminal groups, and counts as broken once it's 25% longer or another atom has gone into it. ICOHP (more negative for a stronger covalent bond, and not a bond energy) and the bond order ICOBI come from our DFT code's own, still provisional projection, and compare only between bonds of the same elements. Bader's charges are left out where their basins are in doubt. Löwdin's depend on the projection, and show only trends.", "added_atoms": [{"atoms": "4 Cl, bonded to 3 Mo", "height_over_those_Å": 1.99, "Bader_charge_e": -0.55, "Löwdin_charge_e": -0.22, "Cl–Mo": {"length_Å": 2.569, "range_Å": [2.51, 2.63], "ICOHP_eV": -1.9, "ICOBI": 0.28}}], "lowest_and_highest_added_atom_over_the_starting_top_Å": [0.82, 0.84], "mean_distance_to_the_nearest_like_added_atom_Å": {"Cl": 3.79}, "the_surface's_atoms": [{"atoms": "12 Mo, bonded to 1 Cl of the added atoms", "rise_Å": -0.01, "Bader_charge_e": [0.49, 0.58], "change_of_Löwdin_charge_e": 0.03, "back_bonds_an_atom": {"before": 7.5, "kept": 7.2, "broken": 0.3, "new": {"O": 0.2}}, "kept_back_bonds": {"to": "Mo, O", "length_Å": [2.609, 2.61], "ICOHP_eV": [-2.3, -2.21], "ICOBI": [0.527, 0.497]}}], "broken_back_bonds_in_the_cell": 4}, "levels_eV": {"work_function_before_and_after": {"r²SCAN+rVV10": [5.17, 5.3], "RPBE": [4.89, 5.03], "rev-vdW-DF2": [5.33, 5.38]}, "its_change": {"r²SCAN+rVV10": 0.13, "RPBE": 0.13, "rev-vdW-DF2": 0.05}}, "other_structures": {"others_that_r²SCAN+rVV10_relaxed_to_within_0.01_to_0.2_eV_a_cell": 4, "some_with_other_sites_or_bonds (which needn't be the next lowest)": [{"r²SCAN+rVV10_energy_above_this_one_eV_a_cell": 0.26, "added_atoms": "4 Cl bonded to 3 Mo. Broken bonds of the surface's own: 0."}]}, "structure": {"about": "Relaxed in r²SCAN+rVV10, in Cartesian Å, and without its 32 deepest atoms.", "cell": [[10.891, 0.0, 0.0], [-3.63, 10.268, 0.0], [0.0, 0.0, 27.0]], "added": ["Cl 8.73 3.44 10.65", "Cl 3.20 1.51 10.65", "Cl 1.58 8.56 10.65", "Cl 6.89 6.74 10.64"], "others": ["O 5.76 9.47 9.87", "O 0.29 1.67 9.85", "O 3.98 6.76 9.84", "O 2.21 4.25 9.84", "O -0.36 6.02 9.80", "O -1.43 8.67 9.79", "O 6.75 1.00 9.73", "O 5.50 3.81 9.68", "Mo 5.45 7.73 8.81", "Mo 1.83 2.51 8.79", "Mo 10.87 0.01 8.74", "Mo 3.74 5.08 8.72", "Mo 0.03 7.72 8.70", "Mo 7.23 2.72 8.68", "Mo -1.78 5.12 8.66", "Mo 1.77 10.16 8.64", "Mo -0.86 10.23 8.61", "Mo 4.50 2.40 8.61", "Mo 9.93 2.60 8.60", "Mo 0.96 5.12 8.60", "Mo 8.12 0.06 8.60", "Mo 2.72 7.67 8.59", "Mo 8.15 7.70 8.59", "Mo 6.49 5.25 8.58", "Mo 3.64 8.98 6.51", "Mo 0.02 3.84 6.50", "Mo 9.07 1.29 6.50", "Mo 1.84 6.39 6.49", "Mo 0.92 1.28 6.48", "Mo 4.57 6.40 6.48", "Mo 2.76 3.81 6.46", "Mo 6.36 8.98 6.46", "Mo -0.92 6.43 6.44", "Mo -1.81 8.99 6.43", "Mo 5.45 3.85 6.43", "Mo 6.33 1.31 6.42", "Mo 3.62 1.27 6.42", "Mo 8.15 3.87 6.41", "Mo 7.27 6.43 6.41", "Mo 0.88 8.98 6.40"]}, "run_times": ["r²SCAN+rVV10 relaxation of the starting surface in our DFT code, with other functionals' single points (72 atoms): 2,544 s on 16 vCPUs (Intel Xeon).", "r²SCAN+rVV10 relaxations of a gas in our DFT code, with other functionals' single points, 6 runs (1 to 5 atoms): 29 to 924 s each on 8 vCPUs (AMD EPYC, Intel Xeon).", "relaxations with the treatment undone, on the learned potential PET-MAD-S (1.6): 25 s on 32 vCPUs (AMD EPYC 9755).", "r²SCAN+rVV10 relaxations of the surfaces that products leave behind, in our DFT code, with other functionals' single points, 2 runs (71 atoms): 2,609 to 2,763 s each on 32 vCPUs (AMD EPYC, Intel Xeon).", "basin hopping on the learned potentials PET-MAD-XS and PET-MAD-S (1.6), 2 runs (76 atoms): 457 to 1,390 s each on 16 vCPUs (AMD EPYC).", "random changes to structures, with no calculation: 6 s on 4 vCPUs (AMD EPYC).", "relaxations with a learned potential, and not DFT, 3 runs (76 atoms): 1 to 25 s each on one shared H100.", "r²SCAN+rVV10 relaxations of a coverage's candidates in our DFT code, with other functionals' single points, 2 runs (76 atoms): 2,825 to 3,844 s each on 32 vCPUs (AMD EPYC, Intel Xeon)."]}